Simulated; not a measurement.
{"formula": "Nb2(PO4)3", "space_group": "C2/c", "property": "surface energy and work function", "of": {"face": "(1 0 0)", "termination": "O, with PO at 1.28 Å beneath it as cut"}, "method": {"name": "r²SCAN on a slab", "program": "dft", "known_error": "In our r²SCAN tests on four faces of Fe and Ni, work functions were 0.25 to 1.0 eV too low, and Fe's mean surface energy matched measurement; other magnets' are untested."}, "notes": ["The slab was started in the crystal's magnetic order, and no other was tried at the face.", "The surface stress is rough: in our test on one face of a metal, it went from 0.8 to 1.9 N/m with the mesh and the thickness.", "The cut parts a slightly buckled plane of atoms, and a face that ends in the whole plane can have very different values.", "The cut breaks 5.1 Nb–O (1.99 Å) bonds per nm², for the two new faces together.", "The slab is bare and stoichiometric. A learned potential (PET-OMat) chose its cut and starting positions, from which r²SCAN relaxed it. A reconstruction may have been missed, and no other thickness was tried.", "The remaining notes are on the crystal's structure and ground state.", "Without a U, r²SCAN can turn an insulating oxide or halide with moments into a metal.", "r²SCAN can give a metal moments that are too large, or that the real one lacks, and can choose the wrong order."], "caution": "Some of these results are doubtful; see the notes after them.", "values": {"surface_energy_J_per_m2": 0.84, "work_function_eV": null, "tensile_surface_stress_averaged_over_directions_N_per_m": 0.4, "outer_atoms_move_out_from_slab_middle_A": {"O": -0.08}}, "structure": {"cell": {"a": 15.166, "b": 8.751, "c": 8.925, "beta": 123.86}, "sites": [["Nb", "8f", 0.1073, 0.2491, 0.0757], ["P", "4e", 0, 0.4673, 0.25], ["P", "8f", 0.1404, 0.1114, 0.7449], ["O", "8f", 0.0465, 0.1822, 0.5738], ["O", "8f", 0.0653, 0.4318, 0.9176], ["O", "8f", 0.0768, 0.3682, 0.2331], ["O", "8f", 0.133, 0.138, 0.9064], ["O", "8f", 0.1421, 0.0625, 0.2191], ["O", "8f", 0.2429, 0.1789, 0.7789]], "relaxed_in": "r²SCAN", "starting_structure": "a measured one from the Crystallography Open Database", "slab": {"atoms": 68, "thickness_A": 12.6, "surface_cell": {"a": 8.75, "b": 8.93, "gamma": 90.0}}}, "ground_state": {"method": "r²SCAN", "program": "dft", "energy_above_hull_meV_per_atom": 0, "magnetic_order": "ferromagnetic", "kind_of_order_is_decided_in_this_method": false}, "notes_on_the_results": {"notes": ["The crystal has next to no gap, but the slab has one of 0.35 eV, and its Fermi level is taken at the middle of that. So its levels are unreliable, and aren't given as values.", "The remaining notes are on the crystal's structure and ground state.", "The crystal's relaxation began in space group R-3c with 34 atoms in the primitive cell, and didn't keep that symmetry.", "The magnetic order is undecided, since the lowest states are too close to rank with confidence.", "The ground state's Fermi level lies about 0.2 eV above a gap of about 3.4 eV, with 2 electrons between them for every 34 atoms."]}, "run_times": {"this_property": ["The learned potential PET-OMat, first guess at the structure, which DFT may not use (34 atoms): 16 s on 4 vCPUs (AMD EPYC).", "The learned potential PET-OMat, screening and relaxations of candidate slabs, 4 runs: from 2.0 min (at most 96 atoms, 1 face) to 15 min (at most 200 atoms, 9 faces) on 16 vCPUs, summing to 27 min.", "r²SCAN relaxation in a fixed cell, 6 runs (68 atoms, 25 k-points, spin-polarised, cell with vacuum): from 3.1 min (9 steps) to 5.9 min (10 steps) on 16 vCPUs (AMD EPYC), summing to 25 min.", "r²SCAN single point, 8 runs: from 70 s (68 atoms, 49 k-points, cell with vacuum) to 3.6 min (34 atoms, 539 k-points, spin-polarised) on 16 vCPUs (AMD EPYC), summing to 20 min.", "r²SCAN single point with band energies, 3 runs (68 atoms, 49 k-points, cell with vacuum): from 99 s (bands at 20 k-points) to 3.6 min (bands at 16 k-points, spin-polarised) on 16 vCPUs (AMD EPYC), summing to 7.2 min.", "Together these used 21 vCPU-hours.", "These runs were for 4 cuts of its faces together."]}}